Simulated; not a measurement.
{"formula": "Sr2MnMoN4", "space_group": "Pmmn", "property": "band gap and magnetic moments under pressure", "method": {"name": "r²SCAN, from cells of slightly less and more volume with the shape and atoms relaxed, at 0 K", "program": "dft", "known_error": "In our tests of r²SCAN on nine mostly stiff crystals without moments, the gap's dE/d ln V was on average 1.0 eV from the measured one and its dE/dP 7 meV per GPa, though a soft crystal's error per GPa can be many times that, and those tests say nothing of a magnet's slopes."}, "notes": ["The remaining notes are on the crystal's structure and ground state.", "r²SCAN can choose the wrong magnetic order, or give one to a crystal that really has none."], "caution": "Some of these results are doubtful; see the notes after them.", "values": {"gap_slope_with_pressure_meV_per_GPa": -33.3, "gap_slope_with_log_volume_eV": 3.26, "least_direct_gap_slope_with_log_volume_eV": 4.1, "log_moment_slope_with_log_volume": 0.23, "hydrostatic_bulk_modulus_GPa": 97.9}, "structure": {"origin_choice": 2, "cell": {"a": 5.84, "b": 7.104, "c": 6.126}, "sites": [["Sr", "4e", 0.25, 0.0012, 0.2422], ["Mn", "2a", 0.25, 0.25, 0.7791], ["Mo", "2b", 0.25, 0.75, 0.8034], ["N", "4e", 0.25, 0.52, 0.6521], ["N", "4f", 0.5017, 0.25, 0.0083]], "relaxed_in": "r²SCAN", "starting_structure": "a calculated one from the Alexandria database"}, "ground_state": {"method": "r²SCAN", "program": "dft", "energy_above_hull_meV_per_atom": 20, "band_gap_eV": 0.79, "magnetic_order": "antiferromagnetic"}, "notes_on_the_results": {"notes": ["With 2% less and more volume (steps of 0.02 in ln V), and the shape and atoms relaxed, in the same magnetic order, the pressure changes by +2.04 and −1.87 GPa, which is a bulk modulus of 97.9 GPa. Each 1% of volume changes a by 0.38%, b by 0.31% and c by 0.31%.", "The r²SCAN gap changes by −67 meV when squeezed and by +63 meV when stretched, so dE/d ln V is 3.26 eV and dE/dP is −33.3 meV per GPa.", "The least direct gap changes by −83 meV when squeezed and by +81 meV when stretched, so its dE/d ln V is 4.10 eV and its dE/dP is −41.8 meV per GPa.", "The integral of the spin density's size, which is 0.59 μB per atom, changes by −0.48% when squeezed and by +0.45% when stretched, so d ln m/d ln V is 0.23.", "In this method a strain lowers the structure's energy, so it is mechanically unstable, and these results are for it with its symmetry kept.", "The remaining notes are on the crystal's structure and ground state.", "In rougher runs, whose k-points may differ, another magnetic order lies only 2.6 meV per Mn above the one that is given, and has a gap in r²SCAN that is about 0.4 eV wider.", "Without a U, the gap in r²SCAN of a compound with moments on an open d shell can be several times too narrow."]}, "run_times": {"this_property": ["r²SCAN relaxation in a fixed cell, 6 runs (16 atoms, 150 k-points, spin-polarised): from 17 s (1 step) to 41 s (5 steps) on 16 vCPUs, summing to 3.2 min.", "r²SCAN single point with band energies, 3 runs (16 atoms, 150 k-points, spin-polarised): from 24 s (bands at 44 k-points) to 40 s (bands at 51 k-points) on 16 vCPUs, summing to 91 s.", "Together these used 76 vCPU-minutes."]}}